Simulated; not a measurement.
{"formula": "K2NiTiS4", "space_group": "C2/c", "property": "altermagnetism and spin splitting", "method": {"name": "r²SCAN+rVV10", "program": "dft", "known_error": "Its classing of a given order agreed with a second analysis for all 137 antiferromagnets in our tests, so it is as sure as the calculated order and structure."}, "notes": ["These values belong to the calculated collinear order, which may well not be the real one, and another order would have others.", "The remaining notes are on the crystal's structure and ground state.", "Without a U, the gap in r²SCAN+rVV10 of a compound with moments on an open d shell can be several times too narrow.", "r²SCAN+rVV10 can choose the wrong magnetic order, or give one to a crystal that really has none."], "structure": {"cell": {"a": 5.574, "b": 22.778, "c": 6.954, "beta": 113.32}, "sites": [["K", "4e", 0, 0.0529, 0.25], ["K", "4e", 0, 0.6957, 0.25], ["Ni", "4e", 0, 0.3695, 0.25], ["Ti", "4e", 0, 0.8753, 0.25], ["S", "8f", 0.1407, 0.1798, 0.5466], ["S", "8f", 0.1466, 0.4284, 0.0555]], "relaxed_in": "r²SCAN+rVV10", "starting_structure": "a calculated one from the Alexandria database"}, "values": {"is_altermagnet": false, "largest_spin_moment_within_a_sphere_μB": 1.29}, "ground_state": {"method": "r²SCAN+rVV10", "program": "dft", "energy_above_hull_meV_per_atom": 50, "magnetic_order": "antiferromagnetic"}, "notes_on_the_results": {"notes": ["In the calculated order, spins are opposed in all of the Ni–Ni pairs at 5.57 Å and in half at 6.47 Å. The real crystal's pattern can be another.", "It isn't an altermagnet, since a translation takes one spin's atoms to the other's, which makes the two spins' bands the same at every k-point. None of the orders that were searched is one.", "The remaining notes are on the crystal's structure and ground state.", "The crystal's relaxation began in space group Fddd with 16 atoms in the primitive cell, and didn't keep that symmetry."]}}